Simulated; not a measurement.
{"formula": "GaIrS", "space_group": "Pmn2_1", "property": "Pockels effect", "method": {"name": "r²SCAN perturbation theory for χ⁽²⁾, the Raman tensors, the Born charges and the vibrations at Γ, in a clamped cell at 0 K and at low optical frequency", "program": "The DFT code, with our own scripts for combining those by Veithen, Gonze and Ghosez's formula", "known_error": "In our tests on three crystals whose gaps in r²SCAN are under 1.5 eV, CdSe's r was 0.9 times the measured one, GaAs's 1.4 times, and CuCl's had the wrong sign."}, "notes": ["r is in Voigt's notation, with x, y and z along a, b and c. Symmetry gives the entries that aren't listed, and all change sign in the inverted crystal.", "Each largest value is over all polarisations of the light and directions of the field. The field's sense, which isn't given, is the one that makes r positive, and its parts' signs follow that.", "A field E changes the refractive index n by −n³rE/2.", "The values leave out spin–orbit coupling.", "The remaining notes are on the crystal's structure and ground state.", "With spin–orbit coupling a gap in r²SCAN is usually too narrow, so it needn't be nearer the real one than the gap without."], "structure": {"cell": {"a": 2.924, "b": 5.437, "c": 6.151}, "sites": [["Ga", "2a", 0, 0.0778, 0], ["Ir", "2a", 0, 0.2789, 0.3561], ["S", "2a", 0, 0.4225, 0.7376]], "relaxed_in": "r²SCAN", "starting_structure": "a calculated one from the Alexandria database"}, "values": {"largest_r_pm_per_V": 3.98, "largest_n3r_pm_per_V": 332, "largest_n3r_over_the_permittivity_along_the_field_pm_per_V": 13.3, "of_the_largest_r": {"light_polarised": "along c", "field": "along c", "electrons_part_pm_per_V": 3.41, "ions_part_pm_per_V": 0.58, "clamped_permittivity_along_the_field": 24.9, "vibrations_that_give_most": [{"frequency_cm-1": 124, "part_pm_per_V": -1.08, "kinetic_energy": "59% on Ir and 34% on Ga"}, {"frequency_cm-1": 250, "part_pm_per_V": 0.76, "kinetic_energy": "86% on Ga and 14% on Ir"}, {"frequency_cm-1": 166, "part_pm_per_V": 0.7, "kinetic_energy": "53% on Ga and 46% on Ir"}]}, "r_pm_per_V": {"r33": 3.98, "r51": 1.91, "r13": 1.12, "r23": 0.12, "r42": -0.07}, "electrons_parts_pm_per_V": {"r33": 3.41, "r51": 0.65, "r13": 0.79, "r23": -0.74, "r42": -0.64}, "ions_parts_pm_per_V": {"r33": 0.58, "r51": 1.26, "r13": 0.33, "r23": 0.87, "r42": 0.57}, "refractive_indices_for_light_polarised": {"along a": 3.961, "along b": 4.068, "along c": 4.367}}, "ground_state": {"method": "r²SCAN", "program": "dft", "energy_above_hull_meV_per_atom": 64, "magnetic_order": "none"}, "notes_on_the_results": {"notes": ["The electrons' response keeps r²SCAN's own gap, which is about 0.9 eV on its k-mesh, though a mesh can miss the band edges. The cell is clamped, as above its acoustic resonances, so the part that a piezoelectric strain adds is left out.", "The product n³r is largest for about the same light and field as r.", "The ratio of n³r to the clamped permittivity along the field is largest for about the same light and field as r.", "The remaining notes are on the crystal's structure and ground state.", "At its size, the gap in r²SCAN is typically 20 to 40% too narrow, by our tests, and can be under half the real one."]}, "run_times": {"this_property": ["r²SCAN DFPT Raman tensors and χ⁽²⁾ with their ground state (6 atoms, 160 k-points, 546-point k-mesh for the density and further k-points of its own for the field's response): 2.6 min on 16 vCPUs (Intel Xeon).", "r²SCAN DFPT Γ-point phonons, permittivity and Born charges with their ground state (6 atoms, 240 k-points, further k-points of its own for the field's response): 36 s on 16 vCPUs (Intel Xeon).", "Together these used 51 vCPU-minutes."]}}